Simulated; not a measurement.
{"formula": "CuMg2V2O8", "space_group": "P2_1/c", "property": "effective masses", "method": {"name": "r²SCAN without spin–orbit coupling or phonons, as the bare bands' conductivity masses, averaged over each edge's carriers at 300 K", "program": "The DFT code and BoltzTraP2 26.3.1"}, "notes": ["A carrier's mass is the harmonic mean over directions.", "The distance to the next band is the least at one k-point, among the states within 0.1 eV of the edge.", "A density-of-states mass is that of one band with both spins which would hold as many carriers.", "The moments are held in their order, which a real crystal may have lost at 300 K. Another order, even of nearly the same energy, can halve or double a heavy mass.", "Coordinates of k are in the reciprocal axes of the conventional cell.", "The remaining notes are on the crystal's structure and ground state.", "A crystal with this formula and space group has been made, but this one began from another, predicted structure, and needn't have the same arrangement of atoms.", "r²SCAN can choose the wrong magnetic order, or give one to a crystal that really has none."], "caution": "Some of these results are doubtful; see the notes after them.", "values": {"electron_mass_mₑ": 4.0, "electron_masses_by_direction_mₑ": {"along b": 2.2, "at 19° from [101]": 3.8, "at 22° from [10−1]": 26}, "electron_density_of_states_mass_mₑ": 3.6, "effective_density_of_conduction_states_at_300_K_per_cm3": 1.7e+20, "conduction_bottom_at": "Γ", "distance_to_the_next_conduction_band_of_its_spin_eV": 0.02, "distance_to_the_conduction_bottom_of_the_other_spin_eV": 1.51, "hole_mass_mₑ": 5.1, "hole_masses_by_direction_mₑ": {"at 12° from [10−1]": 2.6, "at 8° from [101]": 5.8, "along b": 37}, "hole_density_of_states_mass_mₑ": 5.5, "effective_density_of_valence_states_at_300_K_per_cm3": 3.2e+20, "valence_top_at": "zone-boundary point k = (0, 0.5, 0.5)", "distance_to_the_next_valence_band_of_its_spin_eV": 0.0, "distance_to_the_valence_top_of_the_other_spin_eV": 0.07}, "structure": {"cell": {"a": 5.781, "b": 8.062, "c": 6.142, "beta": 92.73}, "sites": [["Cu", "2a", 0, 0, 0], ["Mg", "4e", 0.2807, 0.2494, 0.752], ["V", "4e", 0.2353, 0.6303, 0.9846], ["O", "4e", 0.0183, 0.2382, 1.0004], ["O", "4e", 0.2238, 0.5058, 0.7568], ["O", "4e", 0.246, 0.5077, 0.2024], ["O", "4e", 0.4873, 0.7416, 0.9903]], "relaxed_in": "r²SCAN", "starting_structure": "a calculated one from the Open Quantum Materials Database"}, "ground_state": {"method": "r²SCAN", "program": "dft", "energy_above_hull_meV_per_atom": 23, "magnetic_order": "ferromagnetic", "kind_of_order_is_decided_in_this_method": false}, "notes_on_the_results": {"notes": ["Two bands of one spin meet at the valence top, to within 5 meV.", "HSE06 puts the valence top at Γ, so the holes' masses may differ from these.", "The gap of these bands, 1.26 eV, is well under HSE06's, 3.38, but HSE06 can overstate the gaps of such compounds, so either may be the nearer.", "The remaining notes are on the crystal's structure and ground state.", "Another structure of this formula, one from the Materials Project in space group P2_1/c too but with its atoms arranged differently, lies 15 meV per atom below the crystal.", "The magnetic order is undecided, since the lowest states are too close to rank with confidence.", "The gap depends on the order: in r²SCAN and on the same k-points, another state, with opposed spins and no net moment, has a gap that is 0.11 eV wider.", "Without a U, the gap in r²SCAN of a compound with moments on an open d shell can be several times too narrow."], "on_the_method": {"known_error": "We have no test on magnets or on bands as narrow as its electrons' and holes', whose masses depend strongly on the functional, and whose real carriers often hop as small polarons."}}, "run_times": {"this_property": ["r²SCAN single point with band energies, 6 runs (26 atoms, 144 k-points, spin-polarised): from 21 s (bands at 1 k-point) to 66 s (bands at 290 k-points) on 16 vCPUs (AMD EPYC), summing to 4.5 min.", "BoltzTraP2, band interpolation and Boltzmann transport (26 atoms, 6 bands, 386 irreducible k-points): 6 s on 4 vCPUs (AMD EPYC).", "Together these used 72 vCPU-minutes."]}}